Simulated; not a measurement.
{"formula": "Ca8RuIn2", "space_group": "C2/m", "property": "magnetic ground state among collinear orders", "method": {"name": "r²SCAN", "program": "dft", "known_error": "On metals with no moment on V to Ni or in an f shell in our tests, it told rightly whether a magnet has a net moment or is an antiferromagnet in 4 of 7, gave moments to 7 of 18 that have no magnetic order, and made weak magnets' moments several times too large. Its competing phases and elements may have used any of our builds. Put on one zero, their energies agreed within 0.13 meV per atom in nine of ten, but about one magnetic run in fifty ended in another state."}, "notes": ["The moments are spins alone, and a site's is that within a sphere whose radius is about 0.4 of its atom's shortest bond.", "A label such as Ca1 counts that element's sites, in the structure's order.", "r²SCAN can give a metal moments that are too large, or that the real one lacks, and can choose the wrong order."], "caution": "Some of these results are doubtful; see the notes after them.", "values": {"magnetic_order": "antiferromagnetic", "kind_of_order_is_decided_in_this_method": true, "net_moment_μB_per_formula_unit": 0.0, "site_moments_μB": {"Ca1": [0.04, -0.04], "Ca2": [0.05, -0.05], "Ru": [0.59, -0.59]}, "list_of_orders": [{"order": "the ground state's order (spins opposed in all of the Ru–Ru pairs at 5.50 Å, all at 7.22 Å and half at 9.61 Å)", "energy_meV_per_magnetic_atom": -47}, {"order": "spins opposed in all of the Ru–Ru pairs at 5.50 Å, none at 7.22 Å and half at 9.61 Å", "energy_meV_per_magnetic_atom": -41}, {"order": "spins opposed in none of the Ru–Ru pairs at 5.50 Å, none at 7.22 Å and all at 9.61 Å (0.3 μB on Ru)", "energy_meV_per_magnetic_atom": -3.5}, {"order": "parallel spins (0.2 μB on Ru)", "energy_meV_per_magnetic_atom": 0}]}, "structure": {"cell": {"a": 18.412, "b": 5.499, "c": 7.234, "beta": 110.47}, "sites": [["Ca", "4i", 0.0964, 0, 0.4084], ["Ca", "4i", 0.1483, 0, 0.9425], ["Ca", "4i", 0.2958, 0, 0.7226], ["Ca", "4i", 0.4814, 0, 0.2087], ["Ru", "2a", 0, 0, 0], ["In", "4i", 0.3214, 0, 0.3035]], "relaxed_in": "r²SCAN", "starting_structure": "a calculated one from the Alexandria database"}, "ground_state": {"method": "r²SCAN", "program": "dft", "energy_above_hull_meV_per_atom": 67}, "notes_on_the_results": {"notes": ["By their coarse meshes of k-points, the list's energies can be several meV off.", "Spins are opposed in all of the Ru–Ru pairs at 5.50 Å and in all at 7.23 Å. The spins form alternating (1 1 −1) layers, 4.4 Å apart.", "This is the lowest state found from seven collinear starts. The list's distances and energies, per Ru, are from rougher runs with fewer k-points, on the structure relaxed from parallel spins. With the two compared states relaxed and with the full k-points, this state lies 49 meV per Ru below parallel spins. The list leaves out further states, from +5.4 up.", "In its magnetic order, a distortion strains the crystal by up to 0.3%, which is averaged out in the structure that is given.", "The ground state leaves out spin–orbit coupling, which is strong on Ru, and can change or remove the moments, and with them the order and any gap."]}}